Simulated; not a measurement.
{"formula": "Bi2P4O13", "space_group": "C2/c", "property": "dielectric response", "method": {"name": "r²SCAN perturbation theory, at 0 K", "program": "dft", "known_error": "In our tests of r²SCAN on salts of Pb or Bi, without spin–orbit coupling, the static permittivity was typically 17% from the measured one and up to 68% (12 crystals), and no electronic permittivity under 10 was compared with a measurement."}, "notes": ["The indices and the reflectance, at normal incidence, hold well below the gap and above the vibrations, and the polarisability is by Clausius and Mossotti's relation. A single permittivity is a mean over directions, and the single index and the reflectance follow from the mean electronic permittivity. The principal indices are listed lowest first, and the birefringence is their spread.", "Tensors have x along a and y in the plane of a and b, and a Born tensor is that of the atom at its site's listed position, with a row for each direction of the field. An element's sites are numbered in the structure's order.", "The listed frequencies are harmonic, at Γ and transverse, with each degenerate set given once. Stability away from Γ wasn't calculated.", "The remaining notes are on the crystal's structure and ground state.", "With spin–orbit coupling a gap in r²SCAN is usually too narrow, so it needn't be nearer the real one than the gap without."], "structure": {"cell": {"a": 12.035, "b": 6.906, "c": 13.291, "beta": 106.4}, "sites": [["Bi", "8f", 0.1963, -0.0003, 0.0597], ["P", "8f", 0.0105, 0.3569, 0.3632], ["P", "8f", 0.2303, 0.4942, 0.1592], ["O", "4e", 0, 0.267, 0.25], ["O", "8f", 0.0018, 0.1941, 0.4343], ["O", "8f", 0.0966, 0.4994, 0.1569], ["O", "8f", 0.112, 0.4926, 0.3935], ["O", "8f", 0.1999, 0.0061, 0.7272], ["O", "8f", 0.2476, 0.1802, 0.9025], ["O", "8f", 0.249, 0.3276, 0.5988]], "relaxed_in": "r²SCAN", "starting_structure": "a measured one from the Crystallography Open Database"}, "values": {"static_permittivity": 13.5, "electronic_permittivity": 3.1, "ionic_permittivity": 10.4, "refractive_index": 1.76, "principal_refractive_indices": [1.722, 1.775, 1.785], "birefringence": 0.063, "reflectance_below_the_gap": 0.076, "electronic_polarisability_Å3_per_formula_unit": 26.1, "static_permittivity_tensor": [[11.9, 0, -1.3], [0, 17.5, 0], [-1.3, 0, 11.0]], "electronic_permittivity_tensor": [[3.01, 0, -0.09], [0, 3.15, 0], [-0.09, 0, 3.15]], "born_charges_e": [{"site": "Bi", "mean": 4.75, "tensor": [[4.28, -0.28, -0.2], [-0.44, 5.25, 0.02], [-0.31, 0.27, 4.72]]}, {"site": "P1", "mean": 3.84, "tensor": [[4.25, 0.2, 0.14], [0.12, 3.32, -0.42], [-0.09, 0.23, 3.95]]}, {"site": "P2", "mean": 3.99, "tensor": [[3.6, 0.18, -0.52], [0.59, 3.72, -0.02], [0.08, 0.04, 4.65]]}, {"site": "O1", "mean": -1.8, "tensor": [[-1.19, 0, 0.35], [0, -0.96, 0], [0.44, 0, -3.27]]}, {"site": "O2", "mean": -1.73, "tensor": [[-1.9, -0.33, -0.09], [-0.32, -1.78, 0.72], [-0.08, 0.71, -1.52]]}, {"site": "O3", "mean": -1.88, "tensor": [[-3.29, -0.79, -0.22], [-0.76, -1.25, -0.16], [-0.11, -0.11, -1.09]]}, {"site": "O4", "mean": -1.84, "tensor": [[-2.96, -0.97, -0.58], [-0.64, -1.31, -0.19], [-0.59, -0.36, -1.24]]}, {"site": "O5", "mean": -1.98, "tensor": [[-0.97, -0.1, 0.25], [-0.16, -1.07, -0.08], [-0.13, -0.04, -3.9]]}, {"site": "O6", "mean": -2.11, "tensor": [[-1.18, 0.15, 0.55], [-0.22, -3.19, -0.58], [0.56, -0.49, -1.96]]}, {"site": "O7", "mean": -2.13, "tensor": [[-1.24, 0.34, 0.49], [-0.01, -3.19, -0.7], [0.45, -0.42, -1.98]]}], "infrared_active_frequencies_cm-1": [52, 56, 56, 90, 97, 119, 120, 127, 130, 135, 143, 166, 177, 195, 200, 206, 220, 249, 259, 283, 308, 319, 336, 367, 370, 402, 432, 442, 452, 463, 487, 501, 504, 522, 562, 567, 579, 580, 671, 731, 781, 940, 984, 1007, 1049, 1052, 1065, 1070, 1087, 1128, 1134, 1137, 1195, 1201], "permittivity_that_each_adds": [0.16, 0.53, 0.09, 1.58, 0.13, 1.32, 0.37, 0.57, 1.94, 0.51, 0.37, 0.01, 0.33, 0.1, 0.7, 0.01, 0.2, 0.0, 0.0, 0.01, 0.01, 0.01, 0.0, 0.02, 0.0, 0.03, 0.0, 0.06, 0.01, 0.19, 0.02, 0.06, 0.16, 0.0, 0.05, 0.01, 0.01, 0.0, 0.0, 0.01, 0.02, 0.11, 0.01, 0.11, 0.16, 0.01, 0.02, 0.01, 0.02, 0.0, 0.0, 0.2, 0.04, 0.05], "other_optical_frequencies_cm-1": [57, 69, 72, 79, 80, 88, 91, 95, 103, 113, 129, 138, 146, 148, 160, 185, 199, 231, 233, 235, 267, 268, 284, 313, 320, 327, 364, 369, 404, 427, 435, 449, 473, 485, 504, 510, 527, 552, 562, 578, 580, 668, 733, 787, 946, 992, 1027, 1057, 1058, 1070, 1071, 1090, 1119, 1137, 1180, 1185, 1262], "highest_polar_longitudinal_frequency_cm-1": 1262}, "ground_state": {"method": "r²SCAN", "program": "dft", "energy_above_hull_meV_per_atom": 0, "magnetic_order": "none"}, "notes_on_the_results": {"notes": ["Of the 10.4 that the ions add to the mean permittivity, 1.94 comes from the vibration at 130 cm⁻¹ (kinetic energy 63% O and 28% Bi), 1.58 from that at 90 cm⁻¹ (52% O, 29% Bi and 19% P) and 1.32 from that at 119 cm⁻¹ (54% O, 28% Bi and 19% P). The lowest vibration that adds 0.1 or more is at 52 cm⁻¹ (54% O and 42% Bi), and adds 0.16. The polar vibrations' mean frequency, weighted by what each adds and taken over inverse squares, is 112 cm⁻¹.", "The lowest optical vibration's kinetic energy is 54% O and 42% Bi, and the highest one's 59% O and 41% P.", "The structure's symmetry forbids piezoelectricity.", "The remaining notes are on the crystal's structure and ground state.", "Without spin–orbit coupling, a wide gap in r²SCAN of an oxide of Bi is typically within about 10% of the measured edge of absorption."]}, "run_times": {"this_property": ["r²SCAN DFPT Γ-point phonons, permittivity and Born charges with their ground state (38 atoms, 24 k-points, further k-points of its own for the field's response): 2.4 min on 16 vCPUs (AMD EPYC)."]}}